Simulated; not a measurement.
{"formula": "SrGaTaO5", "space_group": "C2/c", "property": "point defect", "of": {"defect": "N on O's site", "site": ["O", "8f", 0.0961, 0.2008, 0.5999]}, "method": {"name": "DD-RSH-CAM supercell at one k-point, with the atoms held where r²SCAN left them after a search in PBEsol, and corrected for its size", "program": "VASP 6.6.1, with our DFT code for the band gap and the permittivities, and pydefect 0.10.1 for the correction", "known_error": "Four deep acceptors' levels were 0.4 to 1.2 eV deeper than measured."}, "notes": ["The remaining notes are on the crystal's structure and ground state.", "In a wide-gap oxide of Ti, V, Nb, Ta, Mo or W, the gap in r²SCAN is typically 0 to 15% below the measured edge of absorption, by our tests."], "caution": "Some of these results are doubtful; see the notes after them.", "values": {"host_band_gap_eV": 6.81, "stable_charges": null, "transition_levels": [{"charges": "+3/+2", "above_valence_band_eV": 2.2, "below_conduction_band_eV": 4.61}, {"charges": "+2/0", "above_valence_band_eV": null, "below_conduction_band_eV": null}, {"charges": "0/-1", "above_valence_band_eV": 3.16, "below_conduction_band_eV": 3.65}]}, "structure": {"cell": {"a": 6.912, "b": 9.239, "c": 7.482, "beta": 113.98}, "sites": [["Sr", "4e", 0, 0.3301, 0.25], ["Ga", "4e", 0, 0.6864, 0.25], ["Ta", "4a", 0, 0, 0], ["O", "4e", 0, 0.062, 0.25], ["O", "8f", 0.0961, 0.2008, 0.5999], ["O", "8f", 0.2003, 0.4402, 0.9129]], "relaxed_in": "r²SCAN", "starting_structure": "a calculated one from the Alexandria database"}, "ground_state": {"method": "r²SCAN", "program": "our DFT code", "energy_above_hull_meV_per_atom": 0, "magnetic_order": "none"}, "notes_on_the_results": {"notes": ["Charges from +3 to −1 were calculated, in a supercell of 80 atoms whose images lie 10.5 Å apart. There, at one mean-value k-point, away from Γ, VASP relaxed 17 defect structures with PBEsol, and then, with r²SCAN, the best at each charge that the defect held. A relaxation stops, often at its first step in the second functional, once it is predicted to gain under 4 meV more in the first or 8 meV in the second, and that gain is counted. One that runs out of steps may have up to 50 meV left. The size correction (after Kumagai and Oba) uses a static permittivity of 13 to 38 by axis. Of three sites it is on the one that is lowest at a charge of −1, by 0.09 and 0.26 eV in PBEsol. Its other charges were started only there, and on another site its levels may differ.", "VASP then ran DD-RSH-CAM on five of the defect's structures and on the perfect cell, with the atoms held. Those are the states that were stable in r²SCAN or might become so, and the hybrid hasn't tested any other charge. The valence-band top is the perfect cell's highest level, moved by r²SCAN's step from its k-point to the true top, and the gap of 6.8 eV is DD-RSH-CAM's by our DFT code. These values leave out spin–orbit coupling, which narrows the ground state's gap by 0.05 eV. DD-RSH-CAM's share of exact exchange falls from 100% at short range to 26% at long range, which is the inverse of the crystal's electronic permittivity, and is half way between at 0.3 Å. Where a band edge is made of d levels whose shell isn't full, DD-RSH-CAM's gap can be far too wide: by 1 to 3 eV in the monoxides from MnO to NiO (Liu et al., 2020, J. Phys.: Condens. Matter 32, 015502). In our tests it is 0.7 eV too wide in TiO₂, whose shell is empty, and in LiCoO₂, whose cobalt has no moment, it is 6.5 eV where HSE06 gives 4.2.", "The study in r²SCAN has these doubts. The closed shell at a charge of +1 came out unstable beside a stable open one, from whose structure it wasn't started. So a lower form or spin of it may have been missed, and its energy and levels aren't settled. The hybrid ran only on its structures, so a level beside a charge of +1 isn't settled here either.", "As the Fermi level rises through the gap, the defect's charge seems to go from +3 to +2, then 0, then −1. (+3/+2) lies 2.20 eV above the valence-band top and 4.61 eV below the conduction-band bottom. (+2/0) isn't settled, and came out 2.81 eV above the valence-band top and 4.00 eV below the conduction-band bottom. It takes more than one electron at once (negative U), and there the charge +1 lies 0.10 eV higher. (0/−1) lies 3.16 eV above the valence-band top and 3.65 eV below the conduction-band bottom.", "Counting from the valence-band top, the study from r²SCAN's energies, in HSE06's gap of 5.2 eV, has (+3/+2) at 1.09 eV; (+2/0) at 1.63 eV; (0/−1) at 1.99 eV. That puts (+3/+2) 4.13 eV, (+2/0) 3.59 eV and (0/−1) 3.23 eV below HSE06's conduction-band bottom. Not all of that study's levels are settled.", "At a charge of −1, it has 1 Ga at 1.83 Å, 1 Ta at 1.90 Å and 2 Sr at 2.55 to 2.64 Å, where O had 1 Ga at 1.84 Å, 1 Ta at 2.01 Å and 2 Sr at 2.57 to 2.70 Å. At a charge of 0, with one unpaired electron and 75% of the atoms' spin on one N, it has 1 Ga at 1.87 Å, 1 Ta at 2.06 Å and 2 Sr at 2.70 Å, where O had 1 Ga at 1.84 Å, 1 Ta at 2.01 Å and 2 Sr at 2.57 to 2.70 Å. At a charge of +2, with one unpaired electron and 65% of the atoms' spin on one N, it has 1 O at 1.36 Å, 1 Ga at 1.99 Å and 1 Ta at 2.10 Å, where O had 1 Ga at 1.84 Å, 1 Ta at 2.01 Å and 2 Sr at 2.57 to 2.70 Å (of which 2 Sr are now 3.02 to 3.72 Å away), and lies 1.0 Å off the site. At a charge of +3, it has 2 O at 1.45 Å and 1 Ta at 2.06 Å, where O had 1 Ga at 1.84 Å, 1 Ta at 2.01 Å and 2 Sr at 2.57 to 2.70 Å (of which 2 Sr are now 3.72 to 3.86 Å away and 1 Ga is now 2.11 Å away), and lies 1.4 Å off the site.", "At a charge of +3, DD-RSH-CAM leaves a force of 1.1 eV/Å, net of any in the perfect cell, on an atom, so that state might gain up to some tenths of an eV by relaxing.", "No charge more positive than +3 was calculated, though it may reach one, so a level may be missing. Only the nearest neighbours are listed, so longer bonds may be left out."]}, "run_times": {"this_property": ["Our DFT code, r²SCAN DFPT permittivity and Born charges with their ground state (16 atoms, 45 k-points, further k-points of its own for the field's response): 22 s on 16 vCPUs (AMD EPYC).", "Our DFT code, RPA@r²SCAN dielectric matrix at one q-point with its ground state (16 atoms, 3 k-points, 911 empty bands, 150 eV screening cutoff): 25 s on 16 vCPUs (Intel Xeon).", "Our DFT code, DD-RSH-CAM single point (16 atoms, 24 k-points): 45 s on 16 vCPUs (Intel Xeon).", "Our DFT code, DD-RSH-CAM's screened stand-in single point with band energies (16 atoms, 24 k-points, bands at 1 k-point): 60 s on 16 vCPUs (Intel Xeon).", "Our DFT code, r²SCAN single point (16 atoms, 45 k-points): 3 s on 4 vCPUs (AMD EPYC 9R05).", "Our DFT code, HSE06 single point with band energies (16 atoms, 24 k-points, bands at 1 k-point): 41 s on 16 vCPUs (AMD EPYC).", "Our DFT code, r²SCAN single point with band energies (16 atoms, 100 k-points, bands at 4 k-points): 12 s on 4 vCPUs (Intel Xeon 6975P-C).", "Our DFT code, r²SCAN DFPT Γ-point phonons, permittivity and Born charges with their ground state (16 atoms, 45 k-points, further k-points of its own for the field's response): 27 s on 16 vCPUs (AMD EPYC).", "pydefect, finite-size charge corrections, 22 runs: 2 to 4 s each on 4 vCPUs, summing to 57 s.", "Its runs, timed or not, include those on the perfect crystal, and the semilocal search for the defect's structures."]}}